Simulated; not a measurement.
{"formula": "Na2Ca3NpS6", "space_group": "C2/m", "property": "effective masses", "method": {"name": "r²SCAN without spin–orbit coupling or phonons, as the bare bands' conductivity masses, averaged over each edge's carriers at 300 K", "program": "The DFT code and BoltzTraP2 26.3.1"}, "notes": ["A carrier's mass is the harmonic mean over directions.", "The distance to the next band is the least at one k-point, among the states within 0.1 eV of the edge.", "The masses are averaged over magnetic domains.", "The moments are held in their order, which a real crystal may have lost at 300 K. Another order, even of nearly the same energy, can halve or double a heavy mass.", "Values are capped at 50 mₑ. A heavier mass is only rough, and the interpolation's noise can make it far too light.", "In reality an actinide's 5f bands are much changed by spin–orbit coupling and by correlation, which are left out, so the figures for any edge that is made of them are only a rough guide.", "The remaining notes are on the crystal's structure and ground state.", "A partly filled 5f shell has several states in r²SCAN, and a calculation can end in one that is up to 0.1 eV per atom above the lowest, with another gap and another ranking of the magnetic orders.", "The ground state's moments on neptunium are the spins alone, without the orbital moments that spin–orbit coupling brings. The real moments on neptunium, and their order, may be quite different, or they may vanish.", "r²SCAN puts the filled 5f levels of neptunium too high and the empty ones too low, so the real gap may be much wider than r²SCAN's.", "r²SCAN can choose the wrong magnetic order, or give one to a crystal that really has none."], "caution": "Some of these results are doubtful; see the notes after them.", "structure": {"cell": {"a": 6.979, "b": 12.061, "c": 6.915, "beta": 109.65}, "sites": [["Na", "4g", 0, 0.1656, 0], ["Ca", "2c", 0, 0, 0.5], ["Ca", "4h", 0, 0.3294, 0.5], ["Np", "2b", 0, 0.5, 0], ["S", "4i", 0.2687, 0, 0.2456], ["S", "8j", 0.2414, 0.3418, 0.25]], "relaxed_in": "r²SCAN", "starting_structure": "a calculated one from the Alexandria database"}, "values": {"electron_mass_mₑ": 6.1, "electron_masses_by_direction_mₑ": {"at 5° from [101]": 2.5, "along b": 16, "at 4° from [10−1]": 40}, "electron_density_of_states_mass_mₑ": 7.4, "effective_density_of_conduction_states_at_300_K_per_cm3": 5.1e+20, "distance_to_the_next_conduction_band_of_its_spin_eV": 0.05, "hole_mass_mₑ": 7.1, "hole_masses_by_direction_mₑ": {"along [101]": 2.7, "along [10−1]": 33, "along b": "over 50"}, "hole_density_of_states_mass_mₑ": 7.0, "effective_density_of_valence_states_at_300_K_per_cm3": 4.7e+20, "distance_to_the_next_valence_band_of_its_spin_eV": 0.01}, "ground_state": {"method": "r²SCAN", "program": "dft", "energy_above_hull_meV_per_atom": 13, "magnetic_order": "antiferromagnetic"}, "notes_on_the_results": {"notes": ["Holes: 2.69 mₑ along [101], 33.1 along [10−1] and 52 along b, with a harmonic mean of 7.14. Their density-of-states mass, with all bands and valleys, is 7.00 mₑ. At the edge's own wavevector, the next band of its spin lies 0.11 eV lower. Among the states within 0.1 eV of the edge, that vertical distance falls to about 0.01 eV.", "The gap of these bands, 1.50 eV, is well under HSE06's, 2.83, so their edges may be other states than the real ones, or have other shapes.", "The magnetic cell is twice as large as the crystal's primitive cell. That folds the bands, so the next band can be the same one, brought from another wavevector."], "on_the_method": {"known_error": "We have no test on magnets or on bands as narrow as its electrons' and holes', whose masses depend strongly on the functional, and whose real carriers often hop as small polarons."}}, "run_times": {"this_property": ["r²SCAN single point with band energies, 4 runs (24 atoms, 80 k-points, spin-polarised): from 3.5 min (bands at 51 k-points) to 7.4 min (bands at 320 k-points) on 16 vCPUs (Intel Xeon), summing to 22 min.", "BoltzTraP2, band interpolation and Boltzmann transport (24 atoms, 14 bands, 307 irreducible k-points): 4 s on 4 vCPUs (Intel Xeon).", "Together these used 5.9 vCPU-hours."]}}